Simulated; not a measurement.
{"formula": "MnAl2Si", "space_group": "P6_3/mmc", "property": "orbital make-up of the electronic states", "method": {"name": "r²SCAN, with Löwdin's projections of the states", "program": "our DFT code", "known_error": "In our tests on 61 crystals, our DFT code and VASP agreed within 0.05 eV on a centre and 1 point on a share nine times in ten, but another choice of orbitals often changes a share by 10 to 60% of itself, and typically moves a centre by 0.1 eV, or by 0.3 for an early metal's d and 0.7 for a metal's p."}, "notes": ["Our DFT code projects the states on free atoms' orbitals, made orthogonal by Löwdin's method, and our own script averages over energy, so counts and shares are approximate.", "A shell's centre is the mean energy of the middle 80% of its filled states, over all its element's atoms, and its marks are the means around their 10% and 90% points. Its count includes its share of the bonds, so a formally empty shell has one too.", "Energies are from the Fermi level, and states are counted down to −12 eV, or −17 for Al 3p and Si 3p. A shell may have gaps between its marks, so its centre is a mean and needn't be a level. Weight in a distant band can pull a mark far out, and the centre too.", "Densities of states are of both spins, and are converged to about 5%, except beside narrow peaks and in dips. Those at the Fermi level are averaged over about 0.1 eV, so beside a steep edge they take in its tail.", "The rest of the states lies in shells that aren't named, such as most elements' outer s, or in no orbital, as between the atoms. Most metals' empty p shells aren't projected on, so their neighbours' counts and shares take in part of that weight.", "The remaining notes are on the crystal's structure and ground state.", "r²SCAN can give a metal moments that are too large, or that the real one lacks, and can choose the wrong order."], "caution": "The crystal's structure or ground state is in some doubt; see the notes after the results.", "values": {"filled_shells": {"Mn 3d": {"electrons_per_atom": 6.3, "centre_eV": -1.59, "lower_mark_eV": -4.3, "upper_mark_eV": -0.5}, "Al 3p": {"electrons_per_atom": 2.2, "centre_eV": -4.44, "lower_mark_eV": -9.7, "upper_mark_eV": -0.9}, "Si 3p": {"electrons_per_atom": 2.7, "centre_eV": -4.24, "lower_mark_eV": -7.9, "upper_mark_eV": -1.4}}, "states_at_the_fermi_level_per_eV_per_atom": 0.3, "mean_states_per_eV_per_atom_in_ranges_from_the_fermi_level": {"−1.5 to 0 eV": 0.82, "−0.3 to 0 eV": 0.32, "0 to 0.3 eV": 0.31, "0 to 1.5 eV": 0.29}, "shares_at_the_fermi_level_percent": {"Mn 3d": 60, "Al 3p": 19, "Si 3p": 11, "the rest": 10}, "states_at_the_fermi_level_per_eV_per_atom_of_its_element": {"Mn 3d": 0.73, "Al 3p": 0.11, "Si 3p": 0.14}}, "structure": {"cell": {"a": 3.983, "c": 7.944}, "sites": [["Mn", "2c", "1/3", "2/3", 0.25], ["Al", "4f", "1/3", "2/3", 0.5798], ["Si", "2b", 0, 0, 0.25]], "relaxed_in": "r²SCAN", "starting_structure": "a calculated one from the Alexandria database"}, "ground_state": {"method": "r²SCAN", "program": "our DFT code", "energy_above_hull_meV_per_atom": 58, "magnetic_order": "antiferromagnetic"}, "notes_on_the_results": {"notes": ["Within 1.5 eV of the Fermi level the density of states, per eV and atom and averaged over about 0.1 eV, is highest (1.20) at −0.90 eV. It stays above half of that from −1.43 to −0.33 eV. Within 1.5 eV of the Fermi level it is lowest (0.14) at +0.80 eV.", "The remaining notes are on the crystal's structure and ground state.", "In its magnetic order, a distortion strains the crystal by up to 0.6%, which is averaged out in the structure that is given."]}, "run_times": {"this_property": ["Our DFT code, r²SCAN single point with density of states (16 atoms, 225 k-points, 1,440-point k-mesh for the density of states, spin-polarised): 32 s on 16 vCPUs (AMD EPYC)."]}}